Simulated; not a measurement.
{"material": "amorphous SiO₂/largely crystalline HfO₂ with an oxide layer of 75% Sm and 25% Al", "family": "dipole layers between amorphous silica and largely crystalline hafnia", "design": {"dopant": "Sm", "codopant": "Al", "share": 25}, "added_cations_1e14_per_cm2": {"Al": 1.81, "Sm": 5.44}, "method": "Learned potentials made this structure. NEP89 quenched the two films, and PET-MAD relaxed them, and then, with every mass set to 25 u, melted the middle of the stack at 5000 K, held it at 3200 K for 4.5 ps, cooled it to 1400 K in 9 ps and then to 100 K, and relaxed it. r²SCAN in our DFT code at 500 eV (PAW, Γ point, dipole correction) then relaxed it for up to 12 steps, towards 0.12 eV/Å. Atoms tagged 0 stayed where the potentials put them, and those tagged 2 moved as one body. The undoped stacks' and crystalline oxides' values were calculated beforehand in our DFT code, with the same PAW files. A threshold shift is the vacuum step of a blank, which is the same stack with a layer of HfO₂, less this stack's. The learned potential is poor for open 4f shells, so it melted Y in place of Sm, and only the DFT relaxation tells the two apart. There Sm is trivalent, with its 4f electrons held in the core, so their levels are left out of the gap.", "check_against_measurements": "This method missed its check: for six elements, differences between mean shifts were 0.32 V off, where 0.25 was allowed and predicting no change gives 0.44. That supports a large change's direction, and not its size. The other quantities are unchecked. Measured with Al alone, in other stacks: +40 mV for each 10¹⁴/cm² (Suarez-Segovia et al., IEEE Electron Device Letters), and +0.12 V for 0.56 nm of its oxide (Zheng et al., IEEE Transactions on Electron Devices, 2022). No measured shift was compared for Sm.", "limits": "There is no silicon channel, gate metal or fixed charge, and the layer was put at the interface by hand. The potentials have no explicit long-range electrostatics. PET-MAD's energies favour large dipoles more than r²SCAN's do, so it probably exaggerates differences between layers. The slab's free faces can set its gap. The melt's height is fixed by an assumed volume for each oxide, which the added thickness mostly repeats.", "note": "This is one small glass. Its step scatters from glass to glass by 0.6 to 1.2 V, depending on the layer, so only the mean of many is a prediction. A state's shares are as our DFT code divides it among the atoms, and another division would give other shares.", "caution": "Some of these results are doubtful; see the notes after them.", "zero_of_the_shifts": "The blank only adds HfO₂ to HfO₂, which should shift nothing, yet its vacuum step lies 0.26 ± 0.05 V from that of the stack with no layer, for an unknown cause. So the zero of these shifts is unsure by about that much, and those from the blank were mostly more negative than the measured ones.", "threshold_shift_of_all_cells_V": {"mean": -0.41, "standard_error": 0.08, "cells": 128, "mean_from_the_stack_with_no_layer": -0.145}, "r2SCAN": {"vacuum_step_hafnia_less_silica_eV": -1.09, "slab_gap_eV": 4.095, "highest_filled_state_shares": {"O": 0.94, "Si": 0.02, "Hf": 0.01, "Sm": 0.02, "Al": 0.0}, "lowest_empty_state_shares": {"O": 0.42, "Si": 0.0, "Hf": 0.56, "Sm": 0.01, "Al": 0.01}, "threshold_shift_V": -0.495, "largest_force_left_eV_per_angstrom": 0.065, "dopants": {"Al": {"effective_coordination_number": 4.8, "oxygen_bond_angstrom": 1.856, "share_of_its_oxygens_on_Si": 0.3, "share_of_its_oxygens_on_Hf": 0.5}, "Sm": {"effective_coordination_number": 5.62, "oxygen_bond_angstrom": 2.37, "share_of_its_oxygens_on_Si": 0.44, "share_of_its_oxygens_on_Hf": 0.52}}, "Si_O_Si_bridges": 43, "oxygens_on_one_Si": 10, "O_O_bonds": 0}, "structure_from_the_learned_potentials": {"cell_angstrom": [10.5, 10.5, 29.0], "elements": "O O Si O O O O Si O O O Si O O O Si O Si Si O O O O O O O Si O Si Si O O O Si O O Si O Si O Si O O O O Si O O Si O Si O O O O Si O O Si O O Si Si O O Si Si O Si Si O O O Hf O Hf O Hf Hf Hf Hf Hf O O O O O Hf O O O O O O O Hf O Hf O Hf O Hf O O Hf O Hf O Hf O O O Hf O O O O Hf O O O O O Hf O Hf Hf O O O Hf O Hf O O O O Hf O Hf O O O O Sm Sm O O O O O Al Sm O O Al O O Sm Sm O O Sm O", "tags": "01110110011110011111010011011001010100000110011000001100011110110000110111122212122222121112121122212221112212111122212212121121121111112222212111111111111111111111", "positions_angstrom": [[8.967, 6.445, 8.248], [7.326, 0.378, 9.407], [1.286, 3.399, 12.003], [4.689, 6.798, 9.839], [9.405, 0.626, 8.134], [8.606, 6.053, 12.896], [9.17, 5.048, 10.377], [9.169, 3.607, 6.379], [5.308, 5.463, 5.42], [5.611, 2.949, 13.338], [7.547, 8.558, 12.706], [8.03, 7.319, 13.819], [3.09, 8.028, 11.722], [7.286, 8.563, 8.012], [1.901, 3.538, 7.661], [0.082, 0.45, 12.09], [5.803, 9.613, 10.942], [2.065, 4.349, 9.055], [8.906, 0.045, 9.524], [2.781, 9.663, 9.803], [4.008, 9.13, 7.501], [3.672, 4.63, 9.136], [6.119, 5.39, 7.853], [0.86, 5.498, 8.921], [7.579, 1.167, 13.2], [3.794, 7.095, 14.414], [3.455, 10.267, 8.496], [7.815, 3.604, 12.076], [2.565, 9.538, 11.389], [6.698, 5.622, 6.301], [3.082, 10.198, 5.339], [9.483, 0.666, 10.902], [2.336, 0.606, 7.672], [6.67, 8.274, 11.364], [7.866, 4.524, 5.954], [1.084, 1.766, 12.09], [9.377, 0.523, 6.507], [7.292, 7.122, 5.945], [1.704, 3.716, 6.058], [3.676, 7.601, 5.205], [1.979, 0.696, 6.078], [10.257, 0.318, 13.644], [6.73, 6.885, 14.689], [3.804, 6.419, 7.385], [4.608, 0.813, 9.019], [5.261, 3.154, 14.892], [6.014, 1.814, 11.098], [8.884, 2.026, 6.055], [8.414, 7.812, 8.922], [9.402, 3.874, 7.964], [4.685, 5.792, 8.576], [0.396, 0.261, 5.93], [1.69, 3.614, 10.447], [2.39, 3.592, 13.176], [2.661, 4.949, 5.495], [9.754, 5.168, 8.869], [0.123, 4.007, 5.697], [10.422, 4.168, 12.434], [6.828, 2.339, 12.444], [3.582, 5.534, 12.093], [7.502, 7.472, 10.258], [7.172, 8.71, 6.378], [8.959, 4.742, 11.968], [3.376, 10.469, 12.431], [8.358, 9.813, 6.009], [4.127, 9.036, 5.884], [3.829, 6.07, 5.802], [2.122, 2.226, 5.502], [4.133, 6.816, 11.379], [5.882, 0.564, 10.101], [5.762, 9.239, 5.712], [9.399, 8.971, 9.452], [3.045, 6.482, 17.639], [7.487, 2.807, 17.539], [3.857, 6.64, 20.041], [3.857, 9.271, 22.26], [0.356, 5.39, 23.74], [2.104, 1.435, 23.363], [4.003, 8.059, 18.608], [7.353, 4.027, 22.27], [5.53, 5.376, 19.648], [2.106, 6.687, 23.368], [9.095, 5.437, 21.788], [7.357, 7.835, 23.795], [9.093, 0.187, 21.777], [0.355, 7.833, 23.791], [0.532, 6.652, 19.47], [0.355, 4.024, 22.265], [3.832, 1.5, 19.89], [8.609, 7.145, 18.899], [7.364, 4.574, 20.12], [5.608, 8.157, 21.979], [5.455, 4.132, 18.06], [2.104, 5.436, 21.785], [0.194, 1.246, 19.006], [10.433, 8.201, 18.232], [7.353, 2.582, 23.793], [7.355, 9.273, 22.26], [9.102, 2.911, 21.976], [9.259, 5.322, 19.592], [9.104, 8.157, 21.976], [0.354, 9.272, 22.262], [7.35, 0.14, 23.734], [1.028, 2.443, 15.651], [4.688, 0.024, 16.402], [8.947, 4.18, 17.867], [9.101, 1.436, 23.362], [5.603, 2.91, 21.979], [2.108, 0.108, 19.56], [5.606, 5.439, 21.786], [3.912, 9.528, 20.11], [7.265, 9.473, 20.193], [0.365, 1.129, 16.974], [3.15, 10.041, 15.066], [3.856, 0.137, 23.733], [2.107, 2.908, 21.974], [0.355, 2.58, 23.786], [9.036, 0.282, 19.68], [5.602, 0.188, 21.775], [3.856, 7.832, 23.79], [5.371, 1.526, 17.788], [2.105, 8.157, 21.976], [5.981, 7.03, 18.463], [5.607, 6.686, 23.373], [5.752, 9.547, 18.197], [3.769, 2.819, 18.376], [5.603, 1.433, 23.363], [2.135, 4.018, 18.009], [3.843, 4.118, 20.073], [0.347, 0.14, 23.733], [5.638, 0.463, 19.642], [8.806, 1.493, 16.695], [2.15, 5.467, 19.544], [0.421, 9.724, 16.592], [4.266, 8.444, 16.597], [2.515, 1.097, 17.764], [7.352, 5.39, 23.75], [9.104, 6.688, 23.372], [3.852, 2.58, 23.792], [3.855, 4.024, 22.267], [2.102, 0.185, 21.78], [5.51, 7.369, 12.089], [3.855, 5.39, 23.742], [0.244, 9.493, 20.116], [8.384, 10.354, 14.7], [2.105, 7.854, 15.841], [9.004, 8.216, 14.698], [6.043, 10.076, 15.113], [4.234, 1.965, 15.387], [1.753, 5.701, 14.851], [0.402, 4.263, 20.177], [7.287, 8.388, 18.71], [2.379, 1.44, 14.117], [0.337, 6.878, 16.831], [2.082, 8.895, 18.42], [3.133, 5.287, 13.809], [6.607, 3.227, 15.796], [7.458, 1.568, 19.34], [0.765, 4.698, 16.361], [5.178, 6.366, 16.036], [8.714, 9.487, 18.163], [4.403, 4.558, 14.956], [4.661, 8.973, 13.672], [0.981, 9.672, 11.641]]}, "structure_after_r2SCAN": {"cell_angstrom": [10.5, 10.5, 29.0], "elements": "O O Si O O O O Si O O O Si O O O Si O Si Si O O O O O O O Si O Si Si O O O Si O O Si O Si O Si O O O O Si O O Si O Si O O O O Si O O Si O O Si Si O O Si Si O Si Si O O O Hf O Hf O Hf Hf Hf Hf Hf O O O O O Hf O O O O O O O Hf O Hf O Hf O Hf O O Hf O Hf O Hf O O O Hf O O O O Hf O O O O O Hf O Hf Hf O O O Hf O Hf O O O O Hf O Hf O O O O Sm Sm O O O O O Al Sm O O Al O O Sm Sm O O Sm O", "tags": "01110110011110011111010011011001010100000110011000001100011110110000110111122212122222121112121122212221112212111122212212121121121111112222212111111111111111111111", "positions_angstrom": [[8.967, 6.445, 8.248], [7.303, 0.329, 9.365], [1.234, 3.296, 11.933], [4.686, 6.804, 9.81], [9.405, 0.626, 8.134], [8.544, 5.95, 12.827], [9.135, 4.982, 10.353], [9.169, 3.607, 6.379], [5.308, 5.463, 5.42], [5.555, 2.673, 13.361], [7.476, 8.48, 12.67], [8.008, 7.232, 13.738], [3.006, 7.866, 11.644], [7.286, 8.563, 8.012], [1.901, 3.538, 7.661], [0.082, 0.354, 12.012], [5.772, 9.525, 10.881], [2.06, 4.349, 9.047], [8.88, 0.02, 9.5], [2.791, 9.604, 9.773], [4.008, 9.13, 7.501], [3.664, 4.633, 9.13], [6.119, 5.39, 7.853], [0.86, 5.498, 8.921], [7.648, 1.066, 13.201], [3.771, 6.869, 14.321], [3.455, 10.267, 8.496], [7.731, 3.526, 12.078], [2.537, 9.398, 11.343], [6.698, 5.622, 6.301], [3.082, 10.198, 5.339], [9.429, 0.609, 10.896], [2.336, 0.606, 7.672], [6.625, 8.191, 11.315], [7.866, 4.524, 5.954], [1.087, 1.658, 11.921], [9.377, 0.523, 6.507], [7.292, 7.122, 5.945], [1.704, 3.716, 6.058], [3.676, 7.601, 5.205], [1.979, 0.696, 6.078], [10.368, 0.25, 13.592], [6.702, 6.868, 14.634], [3.804, 6.419, 7.385], [4.608, 0.813, 9.019], [5.18, 2.968, 14.889], [6.026, 1.71, 11.109], [8.884, 2.026, 6.055], [8.414, 7.812, 8.922], [9.402, 3.874, 7.964], [4.685, 5.792, 8.576], [0.396, 0.261, 5.93], [1.658, 3.59, 10.405], [2.324, 3.486, 13.109], [2.661, 4.949, 5.495], [9.754, 5.168, 8.869], [0.123, 4.007, 5.697], [10.34, 4.003, 12.385], [6.83, 2.2, 12.462], [3.585, 5.387, 12.001], [7.507, 7.422, 10.233], [7.172, 8.71, 6.378], [8.899, 4.629, 11.925], [3.352, 10.292, 12.401], [8.358, 9.813, 6.009], [4.127, 9.036, 5.884], [3.829, 6.07, 5.802], [2.122, 2.226, 5.502], [4.102, 6.706, 11.336], [5.87, 0.499, 10.083], [5.762, 9.239, 5.712], [9.405, 8.96, 9.434], [2.833, 6.287, 17.564], [7.354, 2.673, 17.556], [3.695, 6.44, 19.941], [3.702, 9.038, 22.146], [0.201, 5.157, 23.625], [1.949, 1.202, 23.249], [3.817, 7.855, 18.503], [7.198, 3.794, 22.156], [5.37, 5.197, 19.556], [1.95, 6.454, 23.254], [8.94, 5.205, 21.674], [7.202, 7.602, 23.68], [8.938, -0.046, 21.662], [0.2, 7.6, 23.676], [0.381, 6.431, 19.295], [0.2, 3.791, 22.151], [3.68, 1.294, 19.791], [8.466, 6.982, 18.818], [7.197, 4.332, 19.976], [5.453, 7.924, 21.865], [5.238, 4.064, 17.901], [1.949, 5.204, 21.67], [0.113, 1.059, 19.02], [10.263, 8.035, 18.112], [7.198, 2.349, 23.678], [7.2, 9.04, 22.146], [8.946, 2.678, 21.862], [9.117, 5.152, 19.5], [8.949, 7.924, 21.862], [0.199, 9.039, 22.147], [7.194, -0.093, 23.62], [0.872, 2.324, 15.579], [4.619, -0.133, 16.402], [8.799, 4.076, 17.777], [8.946, 1.204, 23.248], [5.448, 2.678, 21.864], [1.973, -0.086, 19.47], [5.451, 5.206, 21.672], [3.754, 9.308, 20.009], [7.138, 9.273, 20.092], [0.303, 1.072, 16.979], [3.129, 9.886, 15.049], [3.701, -0.096, 23.619], [1.952, 2.675, 21.859], [0.2, 2.348, 23.671], [8.901, 0.087, 19.567], [5.447, -0.045, 21.66], [3.7, 7.599, 23.676], [5.314, 1.409, 17.772], [1.95, 7.925, 21.862], [5.847, 6.866, 18.419], [5.452, 6.453, 23.258], [5.593, 9.389, 18.14], [3.634, 2.636, 18.267], [5.448, 1.2, 23.249], [1.989, 3.795, 17.92], [3.709, 3.905, 19.964], [0.192, -0.093, 23.618], [5.506, 0.293, 19.582], [8.712, 1.403, 16.786], [1.996, 5.253, 19.429], [0.202, 9.718, 16.481], [4.212, 8.223, 16.507], [2.396, 0.921, 17.668], [7.197, 5.158, 23.636], [8.949, 6.455, 23.258], [3.697, 2.347, 23.678], [3.7, 3.791, 22.152], [1.947, -0.048, 21.666], [5.494, 7.241, 12.03], [3.7, 5.157, 23.628], [0.081, 9.262, 19.998], [8.473, 10.24, 14.81], [1.983, 7.738, 15.665], [9.077, 8.066, 14.561], [6.048, 10.012, 15.187], [4.152, 1.831, 15.471], [1.648, 5.59, 14.682], [0.244, 4.06, 20.06], [7.138, 8.214, 18.617], [2.265, 1.266, 14.054], [0.134, 6.803, 16.669], [1.927, 8.741, 18.264], [3.085, 5.148, 13.712], [6.528, 3.135, 15.785], [7.336, 1.387, 19.338], [0.587, 4.577, 16.228], [5.175, 6.097, 16.035], [8.523, 9.312, 18.012], [4.307, 4.354, 14.854], [4.752, 8.801, 13.693], [0.942, 9.553, 11.553]]}, "notes_on_the_results": {"known_limit": "Where our DFT code holds a lanthanide's 4f shell in the core, it uses pslibrary's PAW files with an added f projector. That projector was set by agreement with VASP, so a repeat in VASP isn't wholly independent. "}, "run_times": ["melt and quench of 2 cells with the learned potential PET-MAD, 64 runs (164 atoms): 2,030 to 4,439 s each on 4 vCPUs (AMD EPYC, Intel Xeon).", "r²SCAN relaxation in our DFT code, 128 runs (164 atoms): 111 to 1,265 s each on 16 vCPUs (AMD EPYC, Intel Xeon).", "HSE06 single point in our DFT code, 4 runs (164 atoms): 467 to 897 s each on 16 vCPUs (AMD EPYC, Intel Xeon)."]}